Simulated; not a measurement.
{"formula": "Nb2W3Mo3", "space_group": "Immm", "property": "plasma frequency and Fermi velocity", "method": {"name": "r²SCAN", "program": "The DFT code and BoltzTraP2 26.3.1", "known_error": "In our tests on 28 metals, its plasma frequencies missed the measured ones by 13% in the median and were mostly too high, most of all in the magnets Fe and FeSn, at 1.7 and 2.6 times the measured."}, "notes": ["BoltzTraP2 interpolated the bands from 1752 irreducible k-points. The sums over the Fermi surface are at 300 K, without spin–orbit coupling. The plasma frequency is Drude's, unscreened. All electrons are taken to have one mean free path λ, which isn't calculated. Correlations that make electrons heavier are left out."], "structure": {"cell": {"a": 4.513, "b": 4.503, "c": 12.806}, "sites": [["Nb", "4i", 0, 0, 0.2497], ["W", "2a", 0, 0, 0], ["W", "4j", 0.5, 0, 0.3784], ["Mo", "2c", 0.5, 0.5, 0], ["Mo", "4j", 0.5, 0, 0.123]], "relaxed_in": "r²SCAN", "starting_structure": "a calculated one from the Alexandria database"}, "values": {"plasma_frequency_eV": 6.96, "rms_fermi_velocity_1e5_m_per_s": 8.41, "resistivity_times_mean_free_path_1e-16_ohm_m2": 9.15, "lowest_plasma_frequency_eV": 6.54, "highest_plasma_frequency_eV": 7.16, "resistivity_times_mean_free_path_along_best_axis_1e-16_ohm_m2": 8.7, "resistivity_times_mean_free_path_along_worst_axis_1e-16_ohm_m2": 10.1}, "ground_state": {"method": "r²SCAN", "program": "dft", "energy_above_hull_meV_per_atom": 28, "magnetic_order": "none"}, "notes_on_the_results": {"notes": ["The plasma frequency is 7.16 eV along b, 7.15 along a and 6.54 along c, with a root mean square of 6.96. On their own k-mesh, these sums have 0.43 states per eV and atom at the Fermi level.", "The resistivity times λ is 8.70 × 10⁻¹⁶ Ω m² along b, 8.76 along a and 10.1 along c, with a harmonic mean of 9.15."]}, "run_times": {"this_property": ["r²SCAN single point with band energies (8 atoms, 432 k-points, bands at 110 k-points): 22 s on 4 vCPUs (AMD EPYC).", "r²SCAN single point with band energies, 7 runs (8 atoms, 432 k-points): from 9 s (bands at 278 k-points) to 22 s (bands at 876 k-points) on 16 vCPUs (AMD EPYC), summing to 1.7 min.", "BoltzTraP2, band interpolation and Boltzmann transport, 4 runs (8 atoms, 7 bands): from 12 s (278 irreducible k-points) to 36 s (1,752 irreducible k-points) on 4 vCPUs (AMD EPYC), summing to 80 s.", "Together these used 34 vCPU-minutes."]}}